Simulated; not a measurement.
{"formula": "Y6BiAs3S2", "space_group": "C2/m", "property": "electric field gradients and quadrupole couplings", "method": {"name": "r²SCAN", "program": "dft", "known_error": "In our tests on 74 crystals, 83 quadrupole couplings of various elements lay typically 10% from the measured ones, and within 25% four times in five, though small ones can be far off."}, "notes": ["The gradients are for atoms at rest. Vzz is the tensor's principal value of largest size. A coupling is the size of eQVzz/h, for the isotope's tabulated quadrupole moment Q (Stone, IAEA, INDC(NDS)-0833, 2021, and for Bi arXiv:2503.19488). A site's number counts its element's sites in the structure's order. The gradients are calculated with harder PAW data than usual, which can change the gradients at elements other than Bi by about a tenth.", "Spin–orbit coupling is left out, which can move the gradients at and beside Bi. In our tests it moved some heavy elements' by next to nothing, and Bi's in Bi₂Se₃ by over half."], "caution": "Some of these results are doubtful; see the notes after them.", "values": {"sites": {"Y1": {"Vzz_1e21_V_per_m2": 0.69, "asymmetry": 0.9}, "Y2": {"Vzz_1e21_V_per_m2": -5.22, "asymmetry": 0.04}, "Y3": {"Vzz_1e21_V_per_m2": 5.17, "asymmetry": 0.03}, "Bi": {"Vzz_1e21_V_per_m2": 5.25, "asymmetry": 0.41, "Vzz_axis": "at 74° to its shortest bond (to Y)", "isotope": "209Bi", "quadrupole_coupling_size_MHz": 53.6, "highest_NQR_line_MHz": 8.81}, "As1": {"Vzz_1e21_V_per_m2": 3.29, "asymmetry": 0.39, "isotope": "75As", "quadrupole_coupling_size_MHz": 24.7, "highest_NQR_line_MHz": 12.7}, "As2": {"Vzz_1e21_V_per_m2": -1.68, "asymmetry": 0.93, "isotope": "75As", "quadrupole_coupling_size_MHz": 12.7, "highest_NQR_line_MHz": 7.18}, "S": {"Vzz_1e21_V_per_m2": 0.73, "asymmetry": 0.6, "isotope": "33S", "quadrupole_coupling_size_MHz": 1.23, "highest_NQR_line_MHz": 0.652}}}, "structure": {"cell": {"a": 17.929, "b": 4.115, "c": 8.257, "beta": 103.33}, "sites": [["Y", "4i", 0.1672, 0, 0.5847], ["Y", "4i", 0.1737, 0, 0.0852], ["Y", "4i", 0.4988, 0, 0.7325], ["Bi", "2a", 0, 0, 0], ["As", "2c", 0, 0, 0.5], ["As", "4i", 0.3347, 0, 0.1698], ["S", "4i", 0.3301, 0, 0.662]], "relaxed_in": "r²SCAN", "starting_structure": "a calculated one from the Alexandria database"}, "ground_state": {"method": "r²SCAN", "program": "dft", "energy_above_hull_meV_per_atom": 50, "magnetic_order": "none"}, "notes_on_the_results": {"notes": ["At Bi, a coarser mesh of k-points changes the gradient by 7%.", "By Löwdin's projections, Bi's p orbital along the axis of Vzz holds 1.33 electrons, and the two across it 1.31 each on average. These counts move charge from anions to cations, so they compare only between sites with like neighbours, and to about 0.03 electron. In our tests an imbalance of under 0.2 electron followed the gradient poorly.", "At Y1, Y2, Y3, As1, As2 and S, a coarser mesh of k-points may change the gradient by up to a quarter, or by 0.04 × 10²¹ V/m² where it is small.", "Where the asymmetry is near 1, Vzz's sign and axis say little."]}, "run_times": {"this_property": ["r²SCAN single point with electric field gradients, 2 runs (12 atoms, 800 eV cutoff): 35 s (288 k-points) and 71 s (756 k-points) on 16 vCPUs (AMD EPYC).", "r²SCAN single point (12 atoms, 288 k-points): 21 s on 16 vCPUs (AMD EPYC).", "Together these used 34 vCPU-minutes."]}}